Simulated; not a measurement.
{"formula": "Er2Si2O7", "space_group": "P2_1/c", "property": "orbital make-up of the electronic states", "method": {"name": "r²SCAN, with Löwdin's projections of the states", "program": "our DFT code", "known_error": "In our tests on 61 crystals, our DFT code and VASP agreed within 0.05 eV on a centre and 1 point on a share nine times in ten, but another choice of orbitals often changes a share by 10 to 60% of itself, and typically moves a centre by 0.1 eV, or by 0.3 for an early metal's d and 0.7 for a metal's p."}, "notes": ["Our DFT code projects the states on free atoms' orbitals, made orthogonal by Löwdin's method, and our own script averages over energy, so counts and shares are approximate.", "A shell's centre is the mean energy of the middle 80% of its filled states, over all its element's atoms, and its marks are the means around their 10% and 90% points. Its count includes its share of the bonds, so a formally empty shell has one too.", "What a shell has below the lowest energy that is counted, as in the 2s bands of N, O and F, is left out, so its count can be short.", "Energies are from the valence-band top, and states are counted down to −12 eV. A shell may have gaps between its marks, so its centre is a mean and needn't be a level. Weight in a distant band can pull a mark far out, and the centre too.", "The shares of the highest filled and the lowest empty state are means over any states that are degenerate with them. Those within 0.3 eV can differ, since a flatter band nearby can outweigh that state.", "The d shell of Er is wide enough to take in part of the neighbours' states, so its weight in the filled states can be too high.", "The remaining notes are on the crystal's structure and ground state.", "Er is calculated as trivalent, with its 4f electrons held in the core, so their moment and levels are left out. Its PAW file is pslibrary's, regenerated with an added f projector that was set by agreement with VASP.", "The gap in r²SCAN is usually too narrow, but the 4f levels that are left out, above all Pr's and Tb's, can really lie inside a wide gap, and make the real one narrower still."], "caution": "Some of these results are doubtful; see the notes after them.", "structure": {"cell": {"a": 4.696, "b": 10.723, "c": 5.529, "beta": 96.13}, "sites": [["Er", "4e", 0.3895, 0.1508, 0.5929], ["Si", "4e", 0.1401, 0.6128, 0.3547], ["O", "2a", 0, 0, 0], ["O", "4e", 0.1194, 0.2034, 0.2544], ["O", "4e", 0.2955, 0.5512, 0.1316], ["O", "4e", 0.3778, 0.6836, 0.5405]], "relaxed_in": "r²SCAN", "starting_structure": "a measured one from the Crystallography Open Database"}, "values": {"filled_shells": {"Er 5d": {"electrons_per_atom": 1.1, "centre_eV": -2.75, "lower_mark_eV": -4.8, "upper_mark_eV": -0.8}, "Si 3p": {"electrons_per_atom": 0.9, "centre_eV": -3.91, "lower_mark_eV": -5.9, "upper_mark_eV": -2.1}, "O 2p": {"electrons_per_atom": 5.1, "centre_eV": -2.2, "lower_mark_eV": -5.0, "upper_mark_eV": -0.4}}, "shares_within_0.3_eV_of_the_valence_band_top_percent": {"O 2p": 96, "Er 5d": 2, "the rest": 1}, "shares_within_0.3_eV_of_the_conduction_band_bottom_percent": {"Er 5d": 15, "O 2p": 3, "Si 3p": 3, "the rest": 79}, "shares_of_the_highest_filled_state_percent": {"O 2p": 98, "Er 5d": 1, "the rest": 1}, "shares_of_the_lowest_empty_state_percent": {"Er 5d": 12, "Si 3p": 3, "O 2p": 2, "the rest": 84}}, "ground_state": {"method": "r²SCAN", "program": "our DFT code", "energy_above_hull_meV_per_atom": 0, "magnetic_order_without_4f_moments": "none"}, "notes_on_the_results": {"notes": ["The rest of the states lies in shells that aren't named, such as most elements' outer s, or in no orbital, as between the atoms. At the conduction-band bottom it is so large that the named shells are a poor description. Most metals' empty p shells aren't projected on, so their neighbours' counts and shares take in part of that weight."]}, "run_times": {"this_property": ["Our DFT code, r²SCAN single point with density of states (22 atoms, 90 k-points, 720-point k-mesh for the density of states): 41 s on 16 vCPUs (AMD EPYC)."]}}